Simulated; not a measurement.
{"series": "HfF4*, on the clean faces of conductors", "what_changes": "the face", "about": "These values are gathered from the members' own records, and the series may have further members that aren't given here. A pair of members is compared in the methods that have both. The methods disagree on it if two put it in opposite orders, each by more than any stated margin, and it's otherwise too close to tell if one is within that margin. Signs are counted likewise. A percentage is null where the mean size is within the margin. Agreement between methods doesn't show that they're right.", "quantities": [{"quantity": "the energy of HfF4(g) → HfF4*, in eV", "methods_and_checks": ["Plane-wave PAW DFT. rev-vdW-DF2 made the structures and vibrations, from starts that learned potentials proposed, and r²SCAN+rVV10, optB88-vdW and RPBE are single points on those structures. optB88-vdW is close kin to rev-vdW-DF2, so their agreement shows little, and RPBE has no dispersion, so it binds large fragments too weakly. A star marks what is adsorbed. Each fragment is alone in its cell on a clean face, where a film that grows is crowded and rough. Energies are electronic, with no zero-point energy unless they say so. Against 9 binding energies of H, O and small molecules on Ru, Rh and Ir, derived from measurements, the mean absolute error was 0.33 eV (29% of the mean size) in rev-vdW-DF2, 0.49 (43%) in r²SCAN+rVV10, 0.33 (29%) in optB88-vdW and 0.29 (25%) in RPBE. In rev-vdW-DF2, all of them were too strong. RPBE's error is mostly that of NH₃ and two alkanes, which it binds too weakly or not at all. In rev-vdW-DF2, 7 differences between them of over 0.2 eV (0.61 on average) were 25% off, and 100% had the right sign. So rev-vdW-DF2 missed our pass mark (0.2 eV and 25%, with differences under 50% off and 85% right in sign). Trends between faces are barely tested. No measured case had a halogen, a precursor or a large ligand, or was on Mo or a compound. In all 26 whole reactions that were checked against tabulated enthalpies (of metal halides, carbonyls and RuO₄), all four methods put the way from the gaseous precursor to the film too far uphill, by a mean 1.6 to 1.9 eV a molecule (47% to 57% of the mean size). Their spread doesn't show this error, and how it's shared among the steps is unknown."], "members": [{"member": "HfN(100)", "rev-vdW-DF2": -3.23, "r²SCAN+rVV10": -3.99, "optB88-vdW": -3.47, "RPBE": -2.07}, {"member": "HfSi(210)", "rev-vdW-DF2": -2.27, "r²SCAN+rVV10": -2.7, "optB88-vdW": -2.35, "RPBE": -1.07}], "agreement": {"margin": 0.05, "all methods but RPBE": {"on_each_member's_sign": {"agree": 2, "disagree": 0}, "on_each_pair's_order": {"agree": 1, "disagree": 0}}, "all methods": {"on_each_member's_sign": {"agree": 2, "disagree": 0}, "on_each_pair's_order": {"agree": 1, "disagree": 0}}, "r²SCAN+rVV10 against rev-vdW-DF2": {"on_each_member's_sign": {"agree": 2, "disagree": 0}, "on_each_pair's_order": {"agree": 1, "disagree": 0}, "mean_difference": -0.595, "mean_absolute_difference_as_percent_of_the_mean_size": 21.6, "mean_absolute_difference_in_changes_between_members_as_percent_of_their_mean_size": 34.4}, "optB88-vdW against rev-vdW-DF2": {"on_each_member's_sign": {"agree": 2, "disagree": 0}, "on_each_pair's_order": {"agree": 1, "disagree": 0}, "mean_difference": -0.16, "mean_absolute_difference_as_percent_of_the_mean_size": 5.8, "mean_absolute_difference_in_changes_between_members_as_percent_of_their_mean_size": 16.7}, "RPBE against rev-vdW-DF2": {"on_each_member's_sign": {"agree": 2, "disagree": 0}, "on_each_pair's_order": {"agree": 1, "disagree": 0}, "mean_difference": 1.18, "mean_absolute_difference_as_percent_of_the_mean_size": 42.9, "mean_absolute_difference_in_changes_between_members_as_percent_of_their_mean_size": 4.2}}}]}